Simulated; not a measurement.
{"what": "The least recoil energy that knocks AlF off a surface, as in sputtering and in the ion step of plasma atomic layer etching", "surface": "bare Al(111), then modified (added F: 18 in the cell, or 21.8 per nm²)", "kick": "It's given to the group AlF, led by its Al, with ligands that it shared with its neighbours, along the outward normal. All its atoms get the same velocity, whereas a real collision usually hits one. Of a recoil of the Al alone, only 59% would be the motion of the group as a whole, so its threshold could be quite different.", "series": "Other records change the material, its ending, the modifier, its coverage, the kicked atoms or the angle.", "method": "Born–Oppenheimer molecular dynamics in plane-wave PAW DFT, with r²SCAN in VASP, a cutoff of 400 eV and no dipole correction. It has a shifted 2×2 mesh, Gaussian smearing of 0.2 eV, whose free energy it follows, and the PAW files Al and F.", "search": "The kicked atoms are given one common velocity, and the rest start still, at 0 K. Velocity Verlet moves them on VASP's forces, with no thermostat and a time step that keeps each move under about 0.1 Å. As bonds stretch, the electrons are solved again from spin-polarised starts, and a lower state is taken. A trial near the threshold then goes back to about where that state became the lower. The energy that it still gains is added to the outward motion of the kicked atoms and their ligands. A trial ends once the leading atom has turned back, or has come clear, with whatever it carries, by 2.5 Å more than the covalent radii's sum and at least 4 Å, or by 0.8 Å less once it's over the whole slab and pulled by under 0.2 eV/Å. One that does neither in 1.6 ps or 700 steps, or that nears the slab's next image, counts as not leaving. One that is clear counts as leaving if it has energy to spare. That is its kinetic energy along the normal, less the binding that remains and the numerical drift of the total energy, of which a hot molecule, or one with atoms that weren't kicked, is charged only its rise's share. The binding comes from the slab and the fragment calculated apart, each neutral and as it stands. Kicks are tried until one that takes it off and one that doesn't lie within 6%. That assumes that a stronger kick never does less, which can fail where the atom runs into others or can take them with it. Where that seemed likely, a weaker kick was tried too.", "limits": "This is one site and one direction, and counts only the first flight. What leaves is taken to be neutral, and the electrons stay in their lowest state that was found. Their total spin is free to change, which a real flight may be too quick for, and would then cost more. There are no vibrations, which would spread the threshold, and no spin–orbit coupling, which would lower it for a heavy open-shell atom. It isn't the ion energy at which sputtering begins, since an ion passes on only part of its energy, and that has to be turned outwards.", "check_against_measurements": "Three thresholds in r²SCAN were checked against electron-beam damage. A threshold's largest part is the energy to free an atom, which was checked by 24 elements' cohesive energies, without zero-point or spin–orbit terms. In r²SCAN those are a mean of 0.36 eV (6%) off, and the differences between elements 0.51 eV (25%), of which 94% have the right sign. The three thresholds meet the marks that were set beforehand, but those differences miss theirs, of 20%, so a comparison between elemental solids is rough. Al's own cohesive energy is 3.61 eV, 6.5% over the measured one (Kittel, 2005). Its bonds to other elements weren't checked.", "slab": "Al₆₀F₁₈, over 83 Å². The slab was cut from the bulk crystal, with 5 atomic layers. The lowest 2 are held at the bulk's places. The modified layer is the lowest, in r²SCAN+rVV10 in our DFT code, of those that learned potentials proposed after 19,866 trial structures. A plasma leaves a layer that is less ordered, and often thicker. Its lattice is r²SCAN+rVV10's, from our DFT code. Its free atoms were relaxed in r²SCAN in VASP, to a largest force of 0.04 eV/Å.", "threshold_in_r²SCAN": {"eV": 12.6, "between_eV": [12.38, 12.74], "found": "as the middle of those two kicks, to within 1.4%", "the_Al_leaves_just_above_it_as": "AlF₃"}, "the_kicked_atoms": {"about": "In r²SCAN, before the kick. Bonds are judged by distance, up to 1.25 times the covalent radii's sum, but none is counted between a compound's cations, and only one for an H on a non-metal. Bader's charges scatter by about 0.1 e between like atoms.", "kicked_mass_Da": 46.0, "depth_of_the_Al_under_the_highest_atom_Å": 1.01, "bonds_to_the_rest_Å": {"Al–Al": [2.79, 2.8, 2.81], "Al–F": [1.8, 1.81, 1.81, 1.81, 1.82], "F–Al": [1.83]}, "bonds_within_the_group_Å": {"Al–F": [1.81]}, "in_the_way": "Going straight, a kicked Al would pass 1.50 Å from F 77. They're 1.81 Å apart at rest, and their covalent radii sum to 1.78. That atom is carried off too.", "Bader_charges_e": {"the_kicked_Al": 2.55, "the_whole_group": 1.7, "mean_of_the_atoms_that_hold_it": {"Al": 2.34, "F": -0.87}}}, "frozen_removal_energy": {"about": "The energy to take the kicked atoms far away with every atom frozen, theirs and the slab's, as single points on the r²SCAN structure. The slab and the free atoms are each neutral, and each the lowest that a few starting spins led to. The other methods start from r²SCAN's electronic states, and only rVV10 has long-range dispersion. Nothing relaxes, so it's more than a desorption energy.", "eV": {"r²SCAN": 10.95, "r²SCAN+rVV10": 11.2, "PBEsol": 10.21, "RPBE": 8.59}, "the_methods": "agree that it costs energy", "spread_eV": 2.62, "spread_%_of_r²SCAN's": 23.9, "moments_in_r²SCAN_μB": {"free AlF": 0, "the slab that is left": 0.0}}, "trials_in_r²SCAN": [{"kick_eV": 11.9, "outcome": "the Al turned back", "after_fs": 538, "steps_calculated": 190, "highest_rise_of_the_group's_centre_Å": 5.53, "drift_of_the_total_energy_%_of_the_kick": 0.7}, {"kick_eV": 12.38, "outcome": "the Al turned back", "after_fs": 496, "steps_calculated": 179, "highest_rise_of_the_group's_centre_Å": 6.24, "drift_of_the_total_energy_%_of_the_kick": 1.2}, {"kick_eV": 12.74, "outcome": "AlF₃ leaves", "after_fs": 217, "steps_calculated": 96, "highest_rise_of_the_group's_centre_Å": 5.92, "kinetic_energy_along_the_normal_eV": 1.3, "binding_that_remains_eV": 0.03, "spare_eV": 1.16, "drift_of_the_total_energy_%_of_the_kick": 1.2}, {"kick_eV": 13.64, "outcome": "AlF₃ leaves", "after_fs": 149, "steps_calculated": 79, "highest_rise_of_the_group's_centre_Å": 5.35, "kinetic_energy_along_the_normal_eV": 2.73, "binding_that_remains_eV": 0.0, "spare_eV": 2.65, "drift_of_the_total_energy_%_of_the_kick": 0.7}, {"kick_eV": 15.63, "outcome": "AlF₃ leaves", "after_fs": 103, "steps_calculated": 66, "highest_rise_of_the_group's_centre_Å": 4.7, "kinetic_energy_along_the_normal_eV": 4.5, "binding_that_remains_eV": 0.13, "spare_eV": 4.31, "drift_of_the_total_energy_%_of_the_kick": 0.6}], "the_slowest_flight_that_left": {"about": "In r²SCAN, after the kick of 12.74 eV. The rise, the kinetic energy and the pull are along the normal, for the centre of mass of the kicked atoms with any ligands that hung on them, less any that have broken away. Their moment is that within the PAW spheres, which hold only part of it.", "columns": ["fs", "rise_Å", "kinetic_energy_eV", "the_cell's_potential_energy_eV", "pull_back_eV_per_Å", "moment_μB"], "rows": [[7.55, 0.53, 10.34, 2.22, 6.99, 0.0], [16.08, 1.05, 7.33, 3.92, 4.44, 0.0], [25.89, 1.55, 5.41, 5.29, 3.48, 0.0], [37.77, 2.06, 3.55, 5.89, 3.81, 0.0], [51.24, 2.52, 2.22, 6.14, 0.62, 0.0], [67.04, 3.02, 2.37, 6.37, 1.54, 0.0], [85.7, 3.52, 1.25, 6.85, 2.05, 0.0], [111.96, 4.02, 0.71, 8.04, -0.22, 0.0], [137.9, 4.57, 1.23, 8.17, 1.46, 0.0], [163.4, 5.01, 0.73, 8.02, -5.08, 0.0], [187.22, 5.53, 0.55, 8.56, 4.33, 0.0]], "hardest_pull_eV_per_Å": 6.99, "at_a_rise_of_Å": 0.53, "as_AlF₃_comes_clear": {"angle_from_the_normal_deg": 9, "kinetic_energy_of_its_sideways_motion_eV": 0.03, "kinetic_energy_of_its_rotation_and_vibration_eV": 0.45, "kinetic_energy_of_the_slab_eV": 2.79, "largest_move_of_an_atom_of_the_slab_Å": 4.51}}, "tests_of_the_method": {"The frozen removal energy in r²SCAN on a shifted 4×4 mesh": {"eV": 10.91, "difference_eV": -0.04, "difference_%": -0.4}}, "structure": {"about": "In Å, with atoms counted from 0.", "cell": [[9.77, 0.0, 0.0], [-4.885, 8.461, 0.0], [0.0, 0.0, 26.6]], "symbols": ["Al", "Al", "Al", "Al", "Al", "Al", "Al", "Al", "Al", "Al", "Al", "Al", "Al", "Al", "Al", "Al", "Al", "Al", "Al", "Al", "Al", "Al", "Al", "Al", "Al", "Al", "Al", "Al", "Al", "Al", "Al", "Al", "Al", "Al", "Al", "Al", "Al", "Al", "Al", "Al", "Al", "Al", "Al", "Al", "Al", "Al", "Al", "Al", "Al", "Al", "Al", "Al", "Al", "Al", "Al", "Al", "Al", "Al", "Al", "Al", "F", "F", "F", "F", "F", "F", "F", "F", "F", "F", "F", "F", "F", "F", "F", "F", "F", "F"], "positions": [[-1.628, 2.82, 2.0], [-1.628, 5.64, 2.0], [-4.071, 7.051, 2.0], [0.814, 1.41, 2.0], [0.814, 4.23, 2.0], [3.256, 0.0, 2.0], [3.256, 2.82, 2.0], [3.256, 5.64, 2.0], [0.814, 7.051, 2.0], [5.699, 1.41, 2.0], [5.699, 4.23, 2.0], [8.141, 0.0, 2.0], [-0.814, 1.41, 4.303], [-0.814, 4.23, 4.303], [-3.256, 5.64, 4.303], [1.628, 0.0, 4.303], [1.628, 2.82, 4.303], [-0.814, 7.051, 4.303], [4.071, 1.41, 4.303], [4.071, 4.23, 4.303], [1.628, 5.64, 4.303], [6.513, 0.0, 4.303], [6.513, 2.82, 4.303], [4.071, 7.051, 4.303], [-0.007, 0.0, 6.683], [-0.001, 2.808, 6.659], [2.43, 1.394, 6.631], [4.879, -0.011, 6.627], [4.877, 2.803, 6.668], [7.307, 1.406, 6.691], [-4.005, 7.076, 9.004], [0.888, 1.429, 9.091], [3.284, -0.003, 8.974], [0.777, 7.015, 8.981], [5.639, 1.358, 9.068], [8.055, -0.071, 9.004], [-9.91, 8.423, 13.613], [-0.862, 1.332, 11.119], [-7.476, 9.873, 13.323], [-4.856, 8.481, 13.406], [6.544, 2.837, 11.107], [-2.655, 9.768, 13.622], [-2.457, 4.241, 6.68], [-2.449, 7.038, 6.652], [-0.011, 5.622, 6.636], [2.44, 4.226, 6.645], [2.437, 7.024, 6.679], [4.862, 5.641, 6.701], [-6.455, 11.293, 8.987], [-1.574, 5.654, 9.088], [0.839, 4.227, 8.989], [-1.653, 11.254, 8.989], [3.201, 5.592, 9.123], [5.621, 4.194, 8.991], [-12.334, 12.597, 13.651], [-3.337, 5.586, 11.144], [-9.952, 14.077, 13.424], [-7.383, 12.756, 13.379], [4.178, 7.094, 11.171], [-4.925, 14.088, 13.649], [-5.684, 12.815, 12.631], [-6.393, 8.832, 14.326], [-4.385, 15.506, 14.627], [-8.961, 9.739, 14.405], [-6.936, 11.301, 14.321], [-10.825, 12.626, 12.666], [-3.4, 13.906, 12.691], [-4.557, 7.02, 14.444], [-11.384, 13.843, 14.539], [-11.859, 11.157, 14.654], [-8.414, 8.444, 12.599], [-12.956, 11.264, 12.629], [-5.592, 15.451, 12.651], [-1.171, 9.544, 12.587], [-8.895, 12.969, 14.355], [-11.359, 8.616, 14.647], [-6.512, 13.912, 14.493], [-13.823, 12.861, 14.654]], "held_atoms": [0, 1, 2, 3, 4, 5, 6, 7, 8, 9, 10, 11, 12, 13, 14, 15, 16, 17, 18, 19, 20, 21, 22, 23], "kicked_atoms": [59, 62], "direction_of_the_kick": [0, 0, 1], "moves_of_over_0.2_Å_by_the_end_of_the_trial_at_12.74_eV": {"Al 36": [-0.26, 0.46, 1.88], "Al 38": [-0.58, -0.2, 0.25], "Al 39": [-0.22, 0.05, 0.08], "Al 40": [0.05, -0.16, 0.22], "Al 41": [-0.3, 0.2, 0.36], "Al 54": [0.49, -0.04, -0.04], "Al 55": [0.33, -0.14, 0.01], "Al 56": [0.29, 0.15, 0.37], "Al 57": [0.53, 0.09, 0.07], "Al 58": [0.2, -0.22, 0.18], "Al 59": [-0.6, -0.42, 5.78], "F 60": [-0.11, 1.05, 1.79], "F 61": [-0.32, -0.17, -0.05], "F 62": [-1.11, -2.51, 6.11], "F 63": [-0.45, 0.6, 0.43], "F 64": [0.11, -0.15, -0.33], "F 65": [0.67, -0.15, 0.39], "F 66": [0.18, -0.39, 0.15], "F 67": [0.13, 0.21, 0.25], "F 68": [0.35, -0.22, 0.24], "F 69": [-0.56, 0.34, 0.3], "F 70": [-0.7, -0.37, 1.63], "F 71": [0.63, -0.14, -0.07], "F 72": [0.87, 1.18, 4.26], "F 73": [-0.13, -0.44, 0.87], "F 74": [0.58, 0.26, 0.01], "F 75": [-0.51, 0.71, 1.08], "F 76": [-0.33, -0.16, 3.92], "F 77": [0.04, 1.29, 4.16]}}, "run_times": ["r²SCAN relaxation in VASP (78 atoms): 654 s on 32 vCPUs (AMD EPYC).", "single point in VASP (r²SCAN), 7 runs (74 to 78 atoms): 227 to 701 s each on 32 vCPUs (AMD EPYC, Intel Xeon).", "single points of a free atom or molecule in VASP, in several spin states (r²SCAN), 4 runs (2 to 4 atoms): 45 to 108 s each on 16 vCPUs (AMD EPYC, Intel Xeon).", "a leg of a r²SCAN trajectory in VASP, 8 runs (78 atoms): 1,470 to 9,030 s each on 32 vCPUs (AMD EPYC, Intel Xeon).", "single points in VASP (r²SCAN, r²SCAN+rVV10, PBEsol, RPBE), 2 runs (76 to 78 atoms): 265 to 418 s each on 32 vCPUs (AMD EPYC).", "single points of a free atom or molecule in VASP, in several spin states (r²SCAN, r²SCAN+rVV10, PBEsol, RPBE) (2 atoms): 49 s on 16 vCPUs (AMD EPYC).", "r²SCAN single point in VASP, with Bader's charges by critic2 (78 atoms): 266 s on 32 vCPUs (AMD EPYC)."]}